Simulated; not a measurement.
{"formula": "Sr9Cu2Zn4O14", "space_group": "C2/m", "property": "surface energy and band edges", "of": {"face": "(2 0 -1)", "termination": "half a plane of Sr, with SrZn at 0.18 Å beneath it as cut"}, "method": {"name": "r²SCAN on a slab, with HSE06 for the band edges that are marked so", "program": "dft", "known_error": "In our tests on ten faces, ionisation energies were on average 0.4 eV off in HSE06 and 0.8 in r²SCAN, and up to 1.1 and 1.7 too low (MgO), and seven faces' affinities 0.3 and 0.4 eV off on average, and up to 0.9 and 1.2; the surface energy is untested."}, "notes": ["The band edges are the crystal's own, and leave out the face's states in the gap.", "The cut leaves half of one plane on each side, and a face that ends in a whole plane can have very different values.", "The cut breaks 20.9 Sr–O (2.43 to 2.82 Å) and 3.8 Zn–O (1.96 Å) bonds per nm², for the two new faces together.", "The slab is bare and stoichiometric. A learned potential (PET-OMat) chose its cut and starting positions, from which r²SCAN relaxed it, with its middle held. A reconstruction may have been missed.", "The remaining notes are on the crystal's structure and ground state.", "r²SCAN binds monovalent Cu in oxides too weakly against divalent Cu and the metal, by about 0.1 eV for each Cu atom in our test against measurement. So it makes Cu₂O unstable against CuO and Cu, though the real one is stable.", "r²SCAN puts Cu's and Ag's filled d levels too high, so such a compound's gap is typically 0.8 to 1.5 eV too narrow, and can close."], "caution": "Some of these results are doubtful; see the notes after them.", "values": {"surface_energy_J_per_m2": 1.21, "ionisation_energy_eV": 3.1, "electron_affinity_eV": 0.76, "ionisation_energy_hse06_eV": 3.97, "electron_affinity_hse06_eV": 0.33, "gap_at_face_eV": 1.71, "empty_surface_states_below_conduction_bottom_eV": 0.63, "tensile_surface_stress_averaged_over_directions_N_per_m": 0.2, "outer_atoms_move_out_from_slab_middle_A": {"Sr": -0.23}}, "structure": {"cell": {"a": 22.109, "b": 3.614, "c": 11.298, "beta": 98.62}, "sites": [["Sr", "2a", 0, 0, 0], ["Sr", "4i", 0.0096, 0, 0.3087], ["Sr", "4i", 0.1866, 0, 0.3977], ["Sr", "4i", 0.1862, 0, 0.7251], ["Sr", "4i", 0.1934, 0, 0.0703], ["Cu", "4i", 0.3933, 0, 0.1238], ["Zn", "4i", 0.3899, 0, 0.7972], ["Zn", "4i", 0.3975, 0, 0.4616], ["O", "4i", 0.0811, 0, 0.5906], ["O", "4i", 0.0936, 0, 0.1437], ["O", "4i", 0.2974, 0, 0.7689], ["O", "4i", 0.3033, 0, 0.4297], ["O", "4i", 0.3095, 0, 0.0986], ["O", "4i", 0.4114, 0, 0.6355], ["O", "4i", 0.4748, 0, 0.1497]], "relaxed_in": "r²SCAN", "starting_structure": "a measured one from the Crystallography Open Database", "slab": {"atoms": 174, "thickness_A": 25.4, "surface_cell": {"a": 7.23, "b": 14.69, "gamma": 82.9}}}, "ground_state": {"method": "r²SCAN", "program": "dft", "energy_above_hull_meV_per_atom": 2, "magnetic_order": "none"}, "notes_on_the_results": {"notes": ["The lowest of the face's empty states lies only 1.39 eV under the vacuum level, and so may reach well outside the face.", "Another cut of this face gives 1.12 J/m²."]}, "run_times": {"this_property": ["The learned potential PET-OMat, first guess at the structure, which DFT may not use (29 atoms): 8 s on 4 vCPUs (Intel Xeon).", "The learned potential PET-OMat, screening and relaxations of candidate slabs, 4 runs: from 96 s (at most 128 atoms, 1 face) to 7.0 min (at most 128 atoms, 14 faces) on 16 vCPUs, summing to 13 min.", "r²SCAN relaxation in a fixed cell (29 atoms, 10 k-points, cell with vacuum, 5 steps): 71 s on 4 vCPUs (Intel Xeon Platinum 8259CL).", "r²SCAN single point, 3 runs (29 atoms): from 33 s (36 k-points) to 34 s (12 k-points, cell with vacuum) on 4 vCPUs (AMD EPYC), summing to 1.7 min.", "r²SCAN relaxation in a fixed cell, 7 runs (cell with vacuum): from 17 s (29 atoms, 10 k-points, 5 steps) to 4.0 min (174 atoms, 6 k-points, 7 steps) on 16 vCPUs (AMD EPYC), summing to 9.6 min.", "r²SCAN single point, 10 runs: from 17 s (29 atoms, 64 k-points) to 94 s (174 atoms, 6 k-points, cell with vacuum) on 16 vCPUs, summing to 7.4 min.", "r²SCAN single point, 3 runs (29 atoms, cell with vacuum): from 23 s (8 k-points) to 41 s (12 k-points) on 4 vCPUs (AMD EPYC), summing to 94 s.", "r²SCAN single point with band energies, 5 runs: from 12 s (29 atoms, 40 k-points, bands at 1 k-point) to 6.4 min (174 atoms, 6 k-points, bands at 17 k-points, cell with vacuum) on 16 vCPUs (AMD EPYC), summing to 12 min.", "r²SCAN single point with band energies (29 atoms, 20 k-points, bands at 1 k-point): 18 s on 4 vCPUs (AMD EPYC).", "HSE06 single point with band energies (29 atoms, 40 k-points, bands at 2 k-points): 33 s on 32 vCPUs (AMD EPYC).", "HSE06 single point, 4 runs (cell with vacuum): from 48 s (29 atoms, 8 k-points) to 3.4 min (58 atoms, 10 k-points) on 16 vCPUs (AMD EPYC), summing to 7.6 min.", "Together these used 14 vCPU-hours.", "These runs were for 4 cuts of its faces together."]}}